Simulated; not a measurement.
{"formula": "HfP2S6", "space_group": "Fdd2", "property": "effective masses", "method": {"name": "r²SCAN+rVV10 without spin–orbit coupling or phonons, as the bare bands' conductivity masses, averaged over each edge's carriers at 300 K", "program": "The DFT code and BoltzTraP2 26.3.1", "known_error": "In our tests against HSE06 with spin–orbit coupling, r²SCAN's mean masses were 8% off for the electrons of 12 semiconductors and 13% off for the holes of nine, which were mostly too light."}, "notes": ["A carrier's mass is the harmonic mean over directions.", "The distance to the next band is the least at one k-point, among the states within 0.1 eV of the edge.", "Coordinates of k are in the reciprocal axes of the conventional cell.", "The remaining notes are on the crystal's structure and ground state.", "The gap in r²SCAN+rVV10 is typically 20 to 30% too narrow, by our tests."], "structure": {"cell": {"a": 7.681, "b": 11.346, "c": 21.566}, "sites": [["Hf", "8a", 0, 0, 0], ["P", "16b", 0.1122, 0.0615, 0.1615], ["S", "16b", 0.0136, 0.2228, 0.9858], ["S", "16b", 0.0092, 0.2255, 0.1694], ["S", "16b", 0.0121, 0.2725, 0.3311]], "relaxed_in": "r²SCAN+rVV10", "starting_structure": "a calculated one from the Materials Project"}, "values": {"electron_mass_mₑ": 1.8, "electron_masses_by_direction_mₑ": {"along c": 0.96, "along a": 1.8, "along b": 10}, "electron_density_of_states_mass_mₑ": 2.6, "effective_density_of_conduction_states_at_300_K_per_cm3": 1e+20, "conduction_bottom_at": "Γ", "distance_to_the_next_conduction_band_eV": 0.06, "hole_mass_mₑ": 2.2, "hole_masses_by_direction_mₑ": {"along c": 1.6, "along a": 2.4, "along b": 3.3}, "hole_density_of_states_mass_mₑ": 5.0, "effective_density_of_valence_states_at_300_K_per_cm3": 2.8e+20, "valence_top_at": "near k = (0.47, 0.29, 0)", "distance_to_the_next_valence_band_eV": 0.13}, "ground_state": {"method": "r²SCAN+rVV10", "program": "dft", "energy_above_hull_meV_per_atom": 0, "magnetic_order": "none"}, "run_times": {"this_property": ["r²SCAN+rVV10 single point with band energies, 5 runs (18 atoms, 24 k-points): from 20 s (bands at 30 k-points) to 73 s (bands at 320 k-points) on 16 vCPUs (AMD EPYC), summing to 4.0 min.", "r²SCAN+rVV10 single point with band energies (18 atoms, 24 k-points, bands at 1 k-point): 18 s on 4 vCPUs (AMD EPYC).", "BoltzTraP2, band interpolation and Boltzmann transport (18 atoms, 8 bands, 442 irreducible k-points): 4 s on 4 vCPUs (AMD EPYC).", "Together these used 65 vCPU-minutes."]}}